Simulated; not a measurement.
{"property": "binding energies and charge levels of a defect pair", "host": "SiGe, ordered as zinc blende (the real alloy is random)", "formula": "SiGe", "space_group": "F-43m", "defect": "C on a site of Si next to a vacancy of Ge", "symbol": "C_Si–v_Ge", "method": "The defects' values and the gaps are calculated by DFT, and not measured. The main ones are the hybrid HSE06's, with r²SCAN's beside them where those were obtained. The program is the DFT code (and for some runs version 0.2.0), a plane-wave PAW code, at 420 eV, with one mean-value k-point in each supercell. In every functional the cell is held at r²SCAN's lattice, and the host's sites and the distances between them are r²SCAN's. At each charge r²SCAN relaxed many starts in the small cell (sites, bonds made or broken, spins and random moves), and the best of those in the main cell. HSE06 then relaxed the best few at the charges that might be stable, with further starts where a carrier might settle on one atom. In the main cell the lowest states' energies add r²SCAN's change from that k-point to a 2×2×2 mesh. Charged cells have Kumagai and Oba's correction (Phys. Rev. B 89, 195205), by our own code, with the static permittivity. Band edges are the perfect crystal's in the same functional, a hybrid's from a coarse mesh plus r²SCAN's change to a fine one, and they aren't shifted to the measured gap. As a check of the size, r²SCAN's lowest structures were relaxed again in the large cell. There is no spin–orbit coupling, dispersion term or vibrational energy. Each run's spin is collinear and fixed. Open shells with no net spin were tried only on dangling bonds in a covalent crystal, or where some moments had turned over by themselves. Holes on separate anions were mostly tried only with parallel spins, so their net spin is undecided.", "known_error": "Against 60 measured levels of pairs, most of them in Si and none a deep one in an oxide, this method's HSE06 missed by 0.09 eV on average and by at most 0.42, so close levels or spins may be in the wrong order, and 14 of the 60 came out metastable or at or beyond a band's edge. Against 18 measured binding energies HSE06 missed by 0.21 eV on average and by at most 0.74, nearly always binding too strongly. Other functionals' values weren't checked against measurements. Levels in wide-gap oxides and nitrides are probably less sure, since they move with the share of exact exchange. The large cell moved about 95% of r²SCAN's levels and bindings by 0.09 eV or less, though it tends to move a layered host's further. Searching 61 defects again, with three times the random moves, found a lower state in HSE06 for 5 of them, by 0.2 to 0.5 eV, and at 7 of 183 stable charges.", "definitions": "The two parts are nearest neighbours of their kinds of site, and an interstitial lies beside its partner or on an atom beside it. A binding energy is the separate parts' energy less the pair's, so it's positive where they attract. At a fixed charge the parts share it in the cheapest way that their counted states allow, which may leave a hole (h⁺) or an electron (e⁻) to the crystal. At a given Fermi level each has its own stable charge, and electrons come and go at that level. A neutral defect is the lowest of its neutral state and its charged ones with their carriers given to the crystal, at the band's edge or self-trapped. Each charge has the lowest sites, shape and spin that were found for it, so a level may join states on unlike sites. Levels are thermodynamic. Stable charges, structures and unlabelled values are HSE06's. A level at or just beyond an edge is of a localised state, and may lie inside the real gap, above all where HSE06's is too narrow. Another functional's values are for the same charges, from its own valence band, and may lie outside its own gap. They're left out where no such state was obtained in it, or its lowest isn't counted. A state isn't counted if a carrier has over 30% of its weight spread on the far half of the atoms, so shallow, hydrogen-like levels are missing, and such a donor or acceptor shows as charged across the gap. Nor is one in which the host breaks down at an extreme charge, by joining its anions with more holes than the parts bring or by further atoms leaving their sites, though most that have a milder charge's shape do count, as do most pairs with v_O at +2. Such states weren't searched in full. A state's energy is its cell's less the perfect cell's, with its electrons exchanged at the valence band's top and no reservoir for its atoms. Its nearest atoms are in Å from its middle. An atom's moment is the spin in its share of the cell, which can be a neighbour's dangling bond's. A small v is a vacancy.", "notes_with_values_in_HSE06_unless_they_name_another_method": ["Some of these results are doubtful; see the notes after them."], "band_gap_eV": {"HSE06": 1.1, "r2SCAN": 0.77}, "binding_energies": {"at_fixed_charge": [{"reaction": "C_Si(0) + v_Ge(0) → C_Si–v_Ge(0)", "binding_eV": {"HSE06": 0.27, "r2SCAN": 0.34, "r2SCAN_in_the_large_cell": 0.35}}, {"reaction": "C_Si(0) + v_Ge(-1) → C_Si–v_Ge(-1)", "binding_eV": {"HSE06": 0.36, "r2SCAN": 0.43, "r2SCAN_in_the_large_cell": 0.43}}, {"reaction": "C_Si(0) + v_Ge(-2) → C_Si–v_Ge(-2)", "doubt": "Undecided, since in HSE06 it would move by -0.6 eV with the rearranged states that aren't counted.", "binding_eV": {"HSE06": 0.34, "r2SCAN": 0.37, "r2SCAN_in_the_large_cell": 0.39}}], "by_fermi_level_in_HSE06": [{"fermi_level": "the valence band's top", "reaction": "C_Si(0) + v_Ge(0) → C_Si–v_Ge(0)", "binding_eV": {"HSE06": 0.27}}, {"fermi_level": "mid-gap", "reaction": "C_Si(0) + v_Ge(-1) → C_Si–v_Ge(-1)", "doubt": "Undecided, since in HSE06 it would move by -0.3 eV with the rearranged states that aren't counted.", "binding_eV": {"HSE06": 0.36}}, {"fermi_level": "the conduction band's bottom", "reaction": "C_Si(0) + v_Ge(-3) → C_Si–v_Ge(-2) + e⁻", "doubt": "Undecided, since in HSE06 it would move by -0.5 eV with the rearranged states that aren't counted.", "binding_eV": {"HSE06": 0.27}}], "between_neutral_defects_in_HSE06": {"binding_eV": {"HSE06": 0.27}, "with_their_carriers_in_the_crystal": []}, "further_apart_in_r2SCAN": {"charge": 0, "about": "Some pairings beyond nearest neighbours, on the nearest pair's kinds of site, each relaxed once at its spin, with no search. A negative energy means that it's bound more strongly.", "pairings": [{"sites_apart_Å": 4.6, "energy_above_the_nearest_pair_eV": {"r2SCAN": 0.22}}]}}, "stable_charges_in_HSE06": [0, -1, -2], "charge_transition_levels": [{"transition": "(0/-1)", "above_valence_band_eV": {"HSE06": 0.43, "r2SCAN": 0.26, "r2SCAN_in_the_large_cell": 0.24}, "below_conduction_band_in_HSE06_eV": 0.66}, {"transition": "(-1/-2)", "above_valence_band_eV": {"HSE06": 0.83, "r2SCAN": 0.67, "r2SCAN_in_the_large_cell": 0.67}, "below_conduction_band_in_HSE06_eV": 0.26}], "levels_at_or_just_beyond_an_edge_in_HSE06": [{"transition": "(+1/0)", "above_valence_band_eV": {"HSE06": 0.0, "r2SCAN": -0.05, "r2SCAN_in_the_large_cell": 0.01}, "below_conduction_band_in_HSE06_eV": 1.09}], "parts_alone": {"C_Si": {"stable_charges_in_HSE06": [0], "charge_transition_levels": []}, "v_Ge": {"stable_charges_in_HSE06": [0, -1, -2, -3], "charge_transition_levels": [{"transition": "(0/-1)", "above_valence_band_eV": {"HSE06": 0.52, "r2SCAN": 0.34, "r2SCAN_in_the_large_cell": 0.33}, "below_conduction_band_in_HSE06_eV": 0.57}, {"transition": "(-1/-2)", "above_valence_band_eV": {"HSE06": 0.81, "r2SCAN": 0.61, "r2SCAN_in_the_large_cell": 0.63}, "below_conduction_band_in_HSE06_eV": 0.28}, {"transition": "(-2/-3)", "above_valence_band_eV": {"HSE06": 1.03}, "below_conduction_band_in_HSE06_eV": 0.06}], "levels_at_or_just_beyond_an_edge_in_HSE06": [{"transition": "(+1/0)", "above_valence_band_eV": {"HSE06": -0.07, "r2SCAN": -0.11, "r2SCAN_in_the_large_cell": -0.06}, "below_conduction_band_in_HSE06_eV": 1.17}]}}, "states": [{"method": "HSE06, with r²SCAN's change to the finer mesh in its energy", "charge": 2, "stable_for_fermi_levels_eV": null, "net_spin_μB": 0, "structure": "One C lies 0.56 Å from a 4-fold site of Si, with 3 Ge at 1.97 Å. A 4-fold site of Ge is empty, 2.96 Å from the C.", "energy_eV": {"HSE06": 4687.828}, "of_which_Kumagai_Oba_correction_eV": 0.086}, {"method": "HSE06, with r²SCAN's change to the finer mesh in its energy", "charge": 1, "stable_for_fermi_levels_eV": null, "net_spin_μB": 1, "structure": "One C lies 0.55 Å from a 4-fold site of Si, with 3 Ge at 2.00 Å. A 4-fold site of Ge is empty, 2.95 Å from the C. Its largest moments, in μB, are 0.72 on C.", "energy_eV": {"HSE06": 4687.432}, "of_which_Kumagai_Oba_correction_eV": -0.023}, {"method": "HSE06, with r²SCAN's change to the finer mesh in its energy", "charge": 0, "stable_for_fermi_levels_eV": [0.0, 0.43], "net_spin_μB": 0, "structure": "One C lies 0.55 Å from a 4-fold site of Si, with 3 Ge at 2.00 Å. A 4-fold site of Ge is empty, 2.95 Å from the C. Its largest moments, in μB, are 0.71 on C and -0.52 on Si. With opposed moments it may be a broken-symmetry stand-in, in which case the true spin state and the gaps to other spins may differ.", "energy_eV": {"HSE06": 4687.434}, "of_which_Kumagai_Oba_correction_eV": 0, "nearest_atoms": ["C -0.85 0.85 -0.85", "Ge -1.82 -0.61 -1.81", "Ge -1.82 1.81 0.61", "Ge 0.62 1.81 -1.81", "Si 2.23 -1.92 -0.16", "Si 2.23 0.16 1.92", "Si -0.48 -2.24 2.24"], "next_state_found": {"method": "HSE06, with r²SCAN's change to the finer mesh in its energy", "higher_by_eV": {"HSE06": 0.01}, "net_spin_μB": 2, "structure": "One C lies 0.56 Å from a 4-fold site of Si, with 3 Ge at 2.00 Å. A 4-fold site of Ge is empty, 2.96 Å from the C. Its largest moments, in μB, are 0.72 on C and 0.52 on Si."}}, {"method": "HSE06, with r²SCAN's change to the finer mesh in its energy", "charge": -1, "stable_for_fermi_levels_eV": [0.43, 0.83], "net_spin_μB": 1, "structure": "One C lies 0.55 Å from a 4-fold site of Si, with 3 Ge at 1.99 to 2.00 Å. A 4-fold site of Ge is empty, 2.95 Å from the C. Its largest moments, in μB, are 0.68 on C.", "energy_eV": {"HSE06": 4687.868}, "of_which_Kumagai_Oba_correction_eV": 0.179, "nearest_atoms": ["C 0.85 -0.85 -0.85", "Si -0.20 1.85 1.87", "Ge -0.60 -1.82 -1.82", "Ge 1.81 0.61 -1.82", "Ge 1.81 -1.81 0.62", "Si -1.92 -0.23 2.29", "Si -1.94 2.27 -0.24"], "next_state_found": {"method": "HSE06, with r²SCAN's change to the finer mesh in its energy", "higher_by_eV": {"HSE06": 0.09}, "net_spin_μB": 1, "structure": "One C lies 0.55 Å from a 4-fold site of Si, with 3 Ge at 1.99 to 2.00 Å. A 4-fold site of Ge is empty, 2.95 Å from the C. Its largest moments, in μB, are 0.69 on C."}}, {"method": "HSE06, with r²SCAN's change to the finer mesh in its energy", "charge": -2, "stable_for_fermi_levels_eV": [0.83, 1.1], "net_spin_μB": 0, "structure": "One C lies 0.34 Å from a 4-fold site of Si, with 3 Ge at 1.96 Å. A 4-fold site of Ge is empty, 2.74 Å from the C.", "energy_eV": {"HSE06": 4688.703}, "of_which_Kumagai_Oba_correction_eV": 0.535, "nearest_atoms": ["C 0.79 -0.79 -0.79", "Si -0.18 1.75 1.77", "Ge -0.50 -1.83 -1.83", "Ge 1.83 0.51 -1.84", "Ge 1.83 -1.83 0.52", "Si -1.86 -0.28 2.22", "Si -1.88 2.20 -0.29"], "next_state_found": {"method": "HSE06, with r²SCAN's change to the finer mesh in its energy", "higher_by_eV": {"HSE06": 0.13}, "net_spin_μB": 0, "structure": "One C lies 0.37 Å from a 4-fold site of Si, with 3 Ge at 1.96 Å. A 4-fold site of Ge is empty, 2.77 Å from the C."}}, {"method": "HSE06, with r²SCAN's change to the finer mesh in its energy", "charge": -3, "stable_for_fermi_levels_eV": null, "net_spin_μB": 1, "structure": "One C lies 0.36 Å from a 4-fold site of Si, with 3 Ge at 1.96 Å. A 4-fold site of Ge is empty, 2.76 Å from the C. Its largest moments, in μB, are 0.16 on Si, 0.10 on Si and 0.10 on Si.", "energy_eV": {"HSE06": 4689.95}, "of_which_Kumagai_Oba_correction_eV": 1.041}, {"method": "HSE06, with r²SCAN's change to the finer mesh in its energy", "charge": -4, "stable_for_fermi_levels_eV": null, "net_spin_μB": 0, "structure": "One C lies 0.41 Å from a 4-fold site of Si, with 3 Ge at 1.95 Å. A 4-fold site of Ge is empty, 2.81 Å from the C.", "energy_eV": {"HSE06": 4691.37}, "of_which_Kumagai_Oba_correction_eV": 1.734}], "search": {"charges_tried": [-4, -3, -2, -1, 0, 1, 2, 3, 4], "r2SCAN_relaxations_in_the_small_cell": 426, "r2SCAN_relaxations_in_the_main_cell": 107, "HSE06_relaxations": 30}, "host_crystal": {"lattice": "relaxed in r²SCAN", "primitive_cell_Å": ["2.7725 -2.7725 0.0000", "-2.7725 0.0000 -2.7724", "2.7725 2.7725 0.0000"], "atoms_Å": ["Ge 2.7725 2.7725 0.0000", "Si 1.3863 -1.3863 -1.3862"], "static_permittivity_in_r2SCAN_xx_yy_zz": [13.0, 13.0, 13.0], "supercells": {"small": {"atoms": 64, "nearest_image_Å": 11.1}, "main": {"atoms": 216, "nearest_image_Å": 16.6, "matrix": [[3, 6, 3], [3, 0, 3], [3, 0, -3]], "k_point": [0.23, -0.23, -0.25]}, "large": {"atoms": 512, "nearest_image_Å": 22.2}}}, "notes_on_the_results": {"notes_with_values_in_HSE06_unless_they_name_another_method": ["C_Si–v_Ge(+1) is metastable: in r²SCAN the same atoms are 1.44 eV lower as another defect, which isn't counted and wasn't itself searched. There: One C lies 0.58 Å from a 4-fold site of Ge, with 3 Si at 1.91 Å. A 4-fold site of Si is empty, 2.98 Å from the C. Its largest moments, in μB, are 0.54 on C.", "C_Si–v_Ge(0) is metastable: in r²SCAN the same atoms are 1.59 eV lower as another defect, which isn't counted and wasn't itself searched. There: One C lies 0.51 Å from a 4-fold site of Ge, with 3 Si at 1.86 Å. A 4-fold site of Si is empty, 2.91 Å from the C.", "C_Si–v_Ge(0) has another spin within 0.1 eV, so its spin is undecided.", "C_Si–v_Ge(-1) is metastable: in r²SCAN the same atoms are 1.46 eV lower as another defect, which isn't counted and wasn't itself searched. There: One C lies 0.51 Å from a 4-fold site of Ge, with 3 Si at 1.86 Å. A 4-fold site of Si is empty, 2.91 Å from the C. Its largest moments, in μB, are 0.47 on Ge.", "C_Si–v_Ge(-2) is metastable: in r²SCAN the same atoms are 1.68 eV lower as another defect, which isn't counted and wasn't itself searched. There: One C lies 0.51 Å from a 4-fold site of Ge, with 3 Si at 1.86 Å. A 4-fold site of Si is empty, 2.91 Å from the C.", "C_Si(0) is metastable: in r²SCAN the same atoms are 0.65 eV lower as another defect, which isn't counted and wasn't itself searched. There: One Ge lies 0.33 Å from a 4-fold site of Si, with 1 C at 2.15 Å and 3 Ge at 2.49 Å. One C lies on a 4-fold site of Ge, with 3 Si at 2.00 Å and 1 Ge at 2.15 Å. Those two atoms are 2.15 Å apart.", "v_Ge(+1) is metastable: in r²SCAN the same atoms are 0.64 eV lower as another defect, which isn't counted and wasn't itself searched. There: One Si lies on a 4-fold site of Ge, with 3 Si at 2.35 Å. A 4-fold site of Si is empty, 2.45 Å from the Si. Its largest moments, in μB, are 0.56 on Si.", "v_Ge(0) is metastable: in r²SCAN the same atoms are 0.52 eV lower as another defect, which isn't counted and wasn't itself searched. There: One Si lies on a 4-fold site of Ge, with 3 Si at 2.36 to 2.41 Å. A 4-fold site of Si is empty, 2.23 Å from the Si.", "v_Ge(-1) is metastable: in r²SCAN the same atoms are 0.57 eV lower as another defect, which isn't counted and wasn't itself searched. There: One Si lies on a 4-fold site of Ge, with 3 Si at 2.35 to 2.37 Å. A 4-fold site of Si is empty, 2.33 Å from the Si. Its largest moments, in μB, are 0.43 on Si, 0.31 on Ge and -0.29 on Ge.", "v_Ge(-1) has another spin within 0.1 eV, so its spin is undecided.", "v_Ge(-2) is metastable: in r²SCAN the same atoms are 0.67 eV lower as another defect, which isn't counted and wasn't itself searched. There: One Si lies on a 4-fold site of Ge, with 3 Si at 2.36 Å. A 4-fold site of Si is empty, 2.29 Å from the Si. Its largest moments, in μB, are 0.44 on Si, 0.25 on Ge and 0.25 on Ge.", "v_Ge(-2) is metastable: in HSE06 the same atoms are 0.58 eV lower as another defect, which isn't counted and wasn't itself searched. There: One Si lies 0.77 Å from a 4-fold site of Ge, with 3 Si at 2.47 to 2.51 Å and 3 Ge at 2.91 to 3.02 Å. A 4-fold site of Si is empty, 1.63 Å from the Si.", "v_Ge(-3) is metastable: in r²SCAN the same atoms are 1.57 eV lower as another defect, which isn't counted and wasn't itself searched. There: One Si lies on a 4-fold site of Ge, with 3 Si at 2.36 to 2.37 Å. A 4-fold site of Si is empty, 2.21 Å from the Si. Its largest moments, in μB, are 0.39 on Si."]}, "run_times": ["search of many r²SCAN relaxations, four at a time, in the small cell, 14 runs (63 to 64 atoms): 130 to 1,849 s each on 16 vCPUs (AMD EPYC).", "r²SCAN relaxation, in the main cell, 109 runs: 5 to 23 s each on one H100.", "HSE06 band edges, in the primitive cell (2 atoms): 12 s on 32 vCPUs (AMD EPYC).", "r²SCAN band edges, in the primitive cell, 2 runs (2 atoms): 7 to 19 s each on 32 vCPUs (AMD EPYC).", "HSE06 relaxation, in the main cell, 31 runs: 10 to 51 s each on one H100.", "r²SCAN single point, in the main cell on 2×2×2 k-points, 35 runs: 7 to 15 s each on one H100.", "r²SCAN single point, in the main cell, 16 runs: 4 to 6 s each on one H100.", "r²SCAN relaxation, in the large cell, 6 runs: 13 to 43 s each on one H100."]}